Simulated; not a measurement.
{"material": "amorphous SiO₂/largely crystalline HfO₂ with an oxide layer of 75% Ti and 25% Hg", "family": "dipole layers between amorphous silica and largely crystalline hafnia", "design": {"dopant": "Ti", "codopant": "Hg", "share": 25}, "added_cations_1e14_per_cm2": {"Hg": 1.81, "Ti": 5.44}, "method": "Learned potentials made this structure. NEP89 quenched the two films, and PET-MAD relaxed them, and then, with every mass set to 25 u, melted the middle of the stack at 5000 K, held it at 3200 K for 4.5 ps, cooled it to 1400 K in 9 ps and then to 100 K, and relaxed it. r²SCAN at 500 eV (PAW, Γ point, dipole correction) then relaxed it for up to 12 steps, towards 0.12 eV/Å. Atoms tagged 0 stayed where the potentials put them, and those tagged 2 moved as one body. The undoped stacks' and crystalline oxides' values were calculated beforehand in the DFT code, with the same PAW files. A threshold shift is the vacuum step of a blank, which is the same stack with a layer of HfO₂, less this stack's.", "check_against_measurements": "This method missed its check: for six elements, differences between mean shifts were 0.32 V off, where 0.25 was allowed and predicting no change gives 0.44. That supports a large change's direction, and not its size. The other quantities are unchecked. No measured shift was compared for Hg. Measured with Ti alone, in other stacks: about +0.25 V for 1 nm of its oxide (Maeng et al., Applied Physics Letters 96, 082905, 2010).", "limits": "There is no silicon channel, gate metal or fixed charge, and the layer was put at the interface by hand. The potentials have no explicit long-range electrostatics. PET-MAD's energies favour large dipoles more than r²SCAN's do, so it probably exaggerates differences between layers. The slab's free faces can set its gap. The melt's height is fixed by an assumed volume for each oxide, which the added thickness mostly repeats.", "note": "This is one small glass. Its step scatters from glass to glass by 0.6 to 1.2 V, depending on the layer, so only the mean of many is a prediction. A state's shares are as the DFT code divides it among the atoms, and another division would give other shares.", "zero_of_the_shifts": "The blank only adds HfO₂ to HfO₂, which should shift nothing, yet its vacuum step lies 0.26 ± 0.05 V from that of the stack with no layer, for an unknown cause. So the zero of these shifts is unsure by about that much, and those from the blank were mostly more negative than the measured ones.", "threshold_shift_of_all_cells_V": {"mean": -0.39, "standard_error": 0.068, "cells": 112, "mean_from_the_stack_with_no_layer": -0.12}, "r2SCAN": {"vacuum_step_hafnia_less_silica_eV": -1.55, "slab_gap_eV": 3.227, "highest_filled_state_shares": {"O": 0.93, "Si": 0.0, "Hf": 0.04, "Ti": 0.02, "Hg": 0.01}, "lowest_empty_state_shares": {"O": 0.23, "Si": 0.01, "Hf": 0.02, "Ti": 0.64, "Hg": 0.1}, "threshold_shift_V": 0.584, "largest_force_left_eV_per_angstrom": 1.096, "dopants": {"Hg": {"effective_coordination_number": 2.33, "oxygen_bond_angstrom": 2.063, "share_of_its_oxygens_on_Si": 0.4, "share_of_its_oxygens_on_Hf": 0.4}, "Ti": {"effective_coordination_number": 4.42, "oxygen_bond_angstrom": 1.879, "share_of_its_oxygens_on_Si": 0.42, "share_of_its_oxygens_on_Hf": 0.54}}, "Si_O_Si_bridges": 42, "oxygens_on_one_Si": 12, "O_O_bonds": 0}, "HSE06_on_that_structure": {"vacuum_step_hafnia_less_silica_eV": -1.675, "slab_gap_eV": 4.469}, "structure_from_the_learned_potentials": {"cell_angstrom": [10.5, 10.5, 29.0], "elements": "O Si Si Si O O O Si O O O O O O O Si O O Si Si O O Si O O Si O O Si O Si O Si O Si O O O Si O O O O O Si Si O O O Si O O O O Si O O Si O O O O O Si O Si O Si Si Si O O O O Hf O O O Hf Hf O Hf O Hf Hf O O Hf O O O O Hf O O O O Hf Hf O O O Hf O O Hf O O O O Hf O Hf Hf O O Hf Hf Hf O O O O O O O O O Hf O O Hf Hf Hf Hf O O O O Hf O O O O O O Ti Hg Hg O O Ti O Ti O O O O Ti O O O O Ti Ti O", "tags": "0001010110010101001110110111000101111000000100001001010101111010110001011212121111122222121211121222222211212221121212112122121111212212112221111111111111111111111111", "positions_angstrom": [[7.743, 0.365, 5.623], [9.655, 6.299, 8.242], [7.18, 1.645, 6.498], [9.624, 6.934, 11.287], [1.966, 5.513, 5.825], [2.323, 3.412, 9.7], [10.245, 7.582, 7.457], [2.288, 9.794, 10.466], [2.85, 2.577, 14.012], [6.762, 8.245, 5.428], [7.498, 1.3, 8.076], [2.539, 0.924, 10.626], [8.402, 5.485, 7.591], [6.906, 9.169, 12.694], [0.429, 5.288, 8.163], [9.884, 1.663, 12.136], [3.124, 0.401, 6.849], [3.268, 7.054, 7.587], [0.711, 9.806, 13.05], [1.676, 5.957, 12.549], [8.998, 5.651, 12.085], [9.973, 4.476, 5.871], [4.591, 5.747, 11.143], [8.685, 0.586, 11.9], [5.882, 6.712, 7.416], [9.793, 4.559, 13.006], [5.777, 6.458, 11.973], [8.972, 8.386, 11.526], [1.796, 0.036, 7.719], [5.55, 1.588, 6.298], [4.544, 6.226, 8.174], [0.911, 9.571, 11.38], [3.195, 3.532, 8.266], [9.329, 6.662, 9.742], [2.046, 2.811, 15.386], [0.429, 2.689, 15.21], [7.236, 9.95, 10.15], [1.057, 1.199, 8.614], [6.973, 10.341, 8.625], [4.412, 6.795, 5.289], [4.245, 4.676, 7.792], [9.366, 8.758, 5.437], [4.045, 2.17, 8.374], [4.505, 8.128, 13.704], [7.913, 9.271, 6.018], [8.308, 4.665, 6.194], [7.144, 5.593, 5.39], [2.264, 9.379, 8.765], [3.119, 5.939, 11.844], [2.872, 6.86, 6.01], [5.365, 10.351, 8.267], [4.615, 6.507, 9.729], [7.734, 9.245, 7.666], [3.483, 9.147, 11.392], [6.051, 6.814, 5.804], [0.158, 2.212, 10.823], [7.751, 3.126, 6.168], [7.96, 9.652, 11.575], [0.438, 0.923, 13.107], [10.075, 9.18, 14.059], [5.669, 0.615, 16.133], [1.903, 3.441, 7.254], [10.356, 7.232, 15.935], [0.908, 4.65, 6.731], [0.859, 4.522, 12.525], [3.644, 9.334, 13.041], [0.64, 10.018, 6.748], [0.274, 8.526, 6.257], [4.538, 0.976, 7.416], [1.513, 2.007, 9.947], [1.712, 7.989, 5.619], [0.696, 6.967, 11.724], [8.806, 0.641, 19.745], [2.271, 5.845, 21.89], [9.923, 2.298, 19.561], [10.244, 2.35, 21.683], [8.025, 7.922, 16.114], [2.272, 9.346, 21.893], [4.925, 2.469, 19.611], [4.86, 5.861, 19.589], [8.697, 2.305, 17.759], [10.084, 5.873, 19.463], [8.815, 9.524, 17.734], [3.738, 9.344, 23.29], [6.402, 0.601, 22.188], [7.517, 2.353, 21.891], [4.99, 5.851, 21.706], [6.402, 7.599, 22.188], [7.614, 4.381, 16.104], [5.033, 0.598, 23.663], [3.403, 5.793, 18.202], [7.848, 4.101, 23.707], [9.948, 9.479, 19.549], [6.223, 4.134, 19.996], [3.724, 4.13, 19.921], [7.515, 9.351, 21.893], [0.917, 9.158, 18.206], [3.738, 2.344, 23.29], [8.994, 2.35, 23.271], [10.287, 7.6, 23.638], [7.846, 0.602, 23.706], [10.243, 5.849, 21.683], [3.737, 5.845, 23.288], [4.989, 9.35, 21.707], [0.958, 5.81, 17.952], [1.94, 0.517, 17.952], [2.59, 7.594, 23.706], [6.287, 9.332, 18.058], [2.59, 4.095, 23.706], [5.033, 7.596, 23.663], [1.158, 0.595, 22.171], [6.26, 5.939, 18.084], [2.304, 7.636, 18.503], [1.158, 4.094, 22.168], [3.195, 2.069, 18.665], [2.589, 0.594, 23.711], [7.448, 4.184, 18.159], [8.994, 5.848, 23.27], [2.289, 4.069, 18.465], [3.39, 9.659, 18.404], [10.288, 4.096, 23.639], [8.939, 7.649, 19.637], [10.285, 0.599, 23.639], [5.033, 4.098, 23.664], [6.258, 7.627, 20.019], [4.99, 2.351, 21.707], [5.758, 0.621, 20.026], [4.344, 0.218, 13.501], [7.523, 7.66, 18.196], [0.963, 7.419, 20.065], [2.272, 2.343, 21.892], [4.98, 9.266, 19.597], [1.157, 7.596, 22.168], [8.994, 9.349, 23.271], [7.178, 0.64, 17.475], [7.517, 5.85, 21.891], [7.158, 6.45, 14.357], [0.923, 4.1, 19.985], [7.848, 7.599, 23.705], [6.402, 4.1, 22.189], [10.243, 9.349, 21.683], [2.254, 4.201, 16.242], [0.921, 0.63, 19.903], [8.908, 4.126, 19.602], [0.707, 2.339, 17.906], [9.206, 3.012, 12.84], [9.986, 1.696, 16.39], [7.415, 2.525, 14.666], [3.832, 3.252, 12.401], [0.393, 0.16, 16.409], [4.843, 4.164, 10.94], [9.645, 8.89, 15.906], [2.141, 9.371, 13.665], [6.188, 7.572, 13.301], [5.382, 2.716, 14.356], [2.785, 1.508, 16.15], [3.759, 7.615, 19.894], [8.745, 5.925, 17.743], [8.42, 5.971, 15.602], [1.845, 6.289, 14.109], [8.408, 0.824, 15.744], [6.203, 2.456, 18.027], [9.658, 5.084, 14.524], [1.484, 6.214, 15.905], [4.462, 1.301, 14.974], [2.469, 7.5, 16.447]]}, "structure_after_r2SCAN": {"cell_angstrom": [10.5, 10.5, 29.0], "elements": "O Si Si Si O O O Si O O O O O O O Si O O Si Si O O Si O O Si O O Si O Si O Si O Si O O O Si O O O O O Si Si O O O Si O O O O Si O O Si O O O O O Si O Si O Si Si Si O O O O Hf O O O Hf Hf O Hf O Hf Hf O O Hf O O O O Hf O O O O Hf Hf O O O Hf O O Hf O O O O Hf O Hf Hf O O Hf Hf Hf O O O O O O O O O Hf O O Hf Hf Hf Hf O O O O Hf O O O O O O Ti Hg Hg O O Ti O Ti O O O O Ti O O O O Ti Ti O", "tags": "0001010110010101001110110111000101111000000100001001010101111010110001011212121111122222121211121222222211212221121212112122121111212212112221111111111111111111111111", "positions_angstrom": [[7.743, 0.365, 5.623], [9.655, 6.299, 8.242], [7.18, 1.645, 6.498], [9.716, 7.003, 11.199], [1.966, 5.513, 5.825], [2.337, 3.412, 9.697], [10.245, 7.582, 7.457], [2.349, 9.792, 10.444], [2.961, 2.615, 13.706], [6.762, 8.245, 5.428], [7.498, 1.3, 8.076], [2.584, 0.93, 10.59], [8.402, 5.485, 7.591], [6.989, 9.125, 12.641], [0.429, 5.288, 8.163], [9.92, 1.72, 12.122], [3.124, 0.401, 6.849], [3.268, 7.054, 7.587], [0.901, 9.939, 13.051], [1.814, 5.986, 12.286], [9.105, 5.711, 11.983], [9.973, 4.476, 5.871], [4.773, 5.749, 11.039], [8.732, 0.626, 11.934], [5.882, 6.712, 7.416], [9.967, 4.633, 12.858], [5.922, 6.373, 11.986], [9.114, 8.458, 11.522], [1.796, 0.036, 7.719], [5.55, 1.588, 6.298], [4.544, 6.226, 8.174], [1.014, 9.598, 11.411], [3.195, 3.532, 8.266], [9.28, 6.746, 9.693], [2.212, 2.965, 15.087], [0.592, 2.921, 14.99], [7.31, 9.978, 10.142], [1.057, 1.199, 8.614], [6.973, 10.341, 8.625], [4.412, 6.795, 5.289], [4.245, 4.676, 7.792], [9.366, 8.758, 5.437], [4.045, 2.17, 8.374], [4.623, 8.135, 13.636], [7.913, 9.271, 6.018], [8.308, 4.665, 6.194], [7.144, 5.593, 5.39], [2.264, 9.379, 8.765], [3.264, 5.898, 11.632], [2.872, 6.86, 6.01], [5.365, 10.351, 8.267], [4.763, 6.609, 9.69], [7.734, 9.245, 7.666], [3.569, 9.121, 11.308], [6.051, 6.814, 5.804], [0.162, 2.21, 10.769], [7.751, 3.126, 6.168], [8.048, 9.688, 11.56], [0.54, 1.032, 13.057], [10.348, 9.32, 14.135], [5.735, 0.8, 15.928], [1.903, 3.441, 7.254], [10.623, 7.267, 15.745], [0.908, 4.65, 6.731], [1.003, 4.559, 12.304], [3.819, 9.359, 12.931], [0.64, 10.018, 6.748], [0.274, 8.526, 6.257], [4.538, 0.976, 7.416], [1.529, 2.001, 9.936], [1.712, 7.989, 5.619], [0.823, 6.98, 11.459], [9.195, 0.826, 19.756], [2.629, 6.051, 21.617], [10.233, 2.484, 19.354], [10.602, 2.556, 21.41], [8.451, 8.137, 16.035], [2.63, 9.552, 21.62], [5.203, 2.666, 19.321], [5.135, 6.049, 19.311], [8.894, 2.417, 17.743], [10.399, 6.09, 19.241], [8.966, 9.859, 17.618], [4.096, 9.55, 23.017], [6.76, 0.807, 21.915], [7.875, 2.558, 21.618], [5.348, 6.056, 21.433], [6.76, 7.805, 21.915], [8.266, 4.482, 16.032], [5.391, 0.804, 23.39], [3.695, 5.974, 17.901], [8.206, 4.307, 23.434], [10.222, 9.67, 19.304], [6.525, 4.315, 19.761], [4.015, 4.315, 19.624], [7.873, 9.557, 21.62], [0.944, 9.11, 17.644], [4.096, 2.55, 23.017], [9.352, 2.555, 22.998], [10.645, 7.806, 23.364], [8.204, 0.808, 23.433], [10.601, 6.055, 21.41], [4.094, 6.05, 23.015], [5.347, 9.556, 21.434], [1.252, 5.964, 17.722], [2.181, 0.766, 17.642], [2.948, 7.8, 23.433], [6.444, 9.45, 17.737], [2.948, 4.3, 23.433], [5.391, 7.802, 23.39], [1.516, 0.801, 21.898], [6.56, 6.116, 17.846], [2.568, 7.778, 18.161], [1.516, 4.3, 21.895], [3.469, 2.235, 18.372], [2.947, 0.8, 23.438], [7.781, 4.364, 18.028], [9.352, 6.054, 22.997], [2.554, 4.248, 18.182], [3.508, 9.808, 18.155], [10.646, 4.302, 23.366], [9.216, 7.866, 19.444], [10.643, 0.805, 23.366], [5.391, 4.304, 23.391], [6.523, 7.85, 19.766], [5.348, 2.557, 21.434], [6.057, 0.813, 19.666], [4.601, 0.237, 13.244], [7.774, 7.86, 18.024], [1.271, 7.699, 19.777], [2.63, 2.549, 21.619], [5.2, 9.46, 19.302], [1.515, 7.802, 21.895], [9.351, 9.555, 22.998], [7.323, 0.845, 17.213], [7.874, 6.056, 21.618], [7.389, 6.574, 14.399], [1.262, 4.313, 19.753], [8.206, 7.805, 23.432], [6.76, 4.306, 21.916], [10.601, 9.555, 21.41], [2.528, 4.349, 15.932], [1.254, 0.747, 19.537], [9.24, 4.338, 19.434], [0.959, 2.649, 17.671], [9.317, 3.123, 12.766], [10.057, 2.017, 16.189], [7.349, 3.287, 14.624], [3.97, 3.205, 12.065], [0.505, 0.5, 16.287], [5.032, 4.194, 10.685], [10.106, 9.08, 15.999], [2.363, 9.573, 13.634], [6.314, 7.548, 13.285], [5.505, 2.728, 13.919], [2.942, 1.677, 15.877], [4.034, 7.786, 19.581], [9.039, 6.144, 17.608], [8.876, 6.258, 15.491], [2.023, 6.42, 13.812], [8.462, 1.273, 15.573], [6.412, 2.748, 17.702], [9.973, 5.291, 14.324], [1.751, 6.322, 15.604], [4.597, 1.377, 14.671], [2.739, 7.624, 16.117]]}, "run_times": ["melt and quench of 2 cells with the learned potential PET-MAD, 64 runs (166 atoms): 3,304 to 5,383 s each on 4 vCPUs (AMD EPYC, Intel Xeon).", "r²SCAN relaxation, 123 runs (166 atoms): 114 to 1,283 s each on 16 vCPUs (AMD EPYC, Intel Xeon).", "HSE06 single point, 4 runs (166 atoms): 434 to 530 s each on 16 vCPUs (AMD EPYC)."]}